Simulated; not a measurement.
{"formula": "BaYSe2", "space_group": "R-3m", "property": "orbital make-up of the electronic states", "method": {"name": "r²SCAN+rVV10, with Löwdin's projections of the states", "program": "our DFT code", "known_error": "In our tests on 61 crystals, our DFT code and VASP agreed within 0.05 eV on a centre and 1 point on a share nine times in ten, but another choice of orbitals often changes a share by 10 to 60% of itself, and typically moves a centre by 0.1 eV, or by 0.3 for an early metal's d and 0.7 for a metal's p."}, "notes": ["Our DFT code projects the states on free atoms' orbitals, made orthogonal by Löwdin's method, and our own script averages over energy, so counts and shares are approximate.", "A shell's centre is the mean energy of the middle 80% of its filled states, over all its element's atoms, and its marks are the means around their 10% and 90% points. Its count includes its share of the bonds, so a formally empty shell has one too.", "Energies are from the Fermi level, and states are counted down to −17 eV. A shell may have gaps between its marks, so its centre is a mean and needn't be a level. Weight in a distant band can pull a mark far out, and the centre too.", "Densities of states are of both spins, and are converged to about 5%, except beside narrow peaks and in dips. Those at the Fermi level are averaged over about 0.1 eV, so beside a steep edge they take in its tail.", "The rest of the states lies in shells that aren't named, such as most elements' outer s, or in no orbital, as between the atoms. Most metals' empty p shells aren't projected on, so their neighbours' counts and shares take in part of that weight.", "The empty d shell of Ba is projected on for the shares, and not for the counts.", "The d shells of Ba and Y are wide enough to take in part of the neighbours' states, so their weight in the filled states and at the Fermi level can be too high.", "These states are calculated without spin–orbit coupling, which would split Ba 5p and Se 4p."], "values": {"filled_shells": {"Ba 5p": {"electrons_per_atom": 6.0, "centre_eV": -14.5, "lower_mark_eV": -15.5, "upper_mark_eV": -13.5}, "Y 4d": {"electrons_per_atom": 2.1, "centre_eV": null, "lower_mark_eV": null, "upper_mark_eV": -0.3}, "Se 4p": {"electrons_per_atom": 5.0, "centre_eV": -4.44, "lower_mark_eV": -5.5, "upper_mark_eV": -3.6}}, "states_at_the_fermi_level_per_eV_per_atom": 0.39, "mean_states_per_eV_per_atom_in_ranges_from_the_fermi_level": {"−1.5 to 0 eV": 0.17, "−0.3 to 0 eV": 0.34, "0 to 0.3 eV": 0.41, "0 to 1.5 eV": 0.58}, "shares_at_the_fermi_level_percent": {"Y 4d": 51, "Ba 5d": 35, "Se 4p": 7, "the rest": 6}, "states_at_the_fermi_level_per_eV_per_atom_of_its_element": {"Ba 5d": 0.55, "Y 4d": 0.8, "Se 4p": 0.057}}, "structure": {"cell": {"a": 4.249, "c": 21.99}, "sites": [["Ba", "3a", 0, 0, 0], ["Y", "3b", 0, 0, 0.5], ["Se", "6c", 0, 0, 0.2378]], "relaxed_in": "r²SCAN+rVV10", "starting_structure": "a calculated one from the Alexandria database"}, "ground_state": {"method": "r²SCAN+rVV10", "program": "our DFT code", "energy_above_hull_meV_per_atom": 6, "magnetic_order": "none"}, "notes_on_the_results": {"notes": ["Part of Y 4d lies far down, among the s bands, which pull its lower mark down to −11.5 eV, and can pull its centre too, which comes out at −4.03 eV, so neither is given as a value.", "Within 1.5 eV of the Fermi level the density of states, per eV and atom and averaged over about 0.1 eV, is highest (0.84) at the upper end of that range. Unaveraged, it is under 0.002, as in a gap or a very light band, from about −3.02 to −1.27 eV."]}, "run_times": {"this_property": ["Our DFT code, r²SCAN+rVV10 single point with density of states, 2 runs (4 atoms, 10×10×10 k-mesh, 18×18×18 k-mesh for the density of states): 16 to 20 s each on 16 vCPUs (AMD EPYC).", "Of these, the runs added for the analysis of the shells (methods run: r²SCAN+rVV10) used 4.3 vCPU-minutes.", "Of these, the runs added for the analysis of the Fermi level (methods run: r²SCAN+rVV10) used 5.3 vCPU-minutes.", "A calculation may also rest on runs that weren't added for it."]}}